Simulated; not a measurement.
{"formula": "LiMgZnF6", "space_group": "P4_2nm", "property": "band gap", "method": {"name": "HSE06, without phonons or spin–orbit coupling", "program": "dft", "known_error": "We have no test on such magnets, and in our tests on 44 magnetic insulators of 3d metals HSE06 missed the measured gap by 0.7 eV on average."}, "notes": ["The least direct gap is taken within one spin.", "HSE06's band edges were sought on its k-mesh, at points where the ground state's bands lie at or near their edges, and where its own levels pointed to a narrower gap. So a place that symmetry doesn't fix is usually taken from those bands, and is only rough.", "Coordinates of k are in the reciprocal axes of the conventional cell.", "The remaining notes are on the crystal's structure and ground state.", "Without a U, r²SCAN can turn an insulating oxide or halide with moments into a metal.", "r²SCAN can give a metal moments that are too large, or that the real one lacks, and can choose the wrong order."], "values": {"band_gap_eV": 0.81, "gap_type": "indirect, but nearly direct", "valence_top_at": "near k = (0.45, 0, 0.03)", "conduction_bottom_at": "near k = (0.14, 0.07, 0.5)", "least_direct_gap_eV": 0.84, "least_direct_gap_at": "near k = (0.44, 0.06, 0.5)", "sizes_of_the_largest_moments_within_atomic_spheres_μB": {"Zn": 0.3, "F": 0.2}}, "structure": {"cell": {"a": 4.617, "c": 9}, "sites": [["Li", "2a", 0, 0, 0], ["Mg", "2a", 0, 0, 0.3293], ["Zn", "2a", 0, 0, 0.6666], ["F", "4c", 0.1916, 0.1916, 0.5019], ["F", "4c", 0.1954, 0.1954, 0.8281], ["F", "4c", 0.1997, 0.1997, 0.1668]], "relaxed_in": "r²SCAN", "starting_structure": "a calculated one from the Alexandria database"}, "ground_state": {"method": "r²SCAN", "program": "dft", "energy_above_hull_meV_per_atom": 43, "band_gap_eV": 0.0, "magnetic_order": "ferromagnetic"}, "notes_on_the_results": {"notes": ["Both edges belong to the minority spin.", "The structure was relaxed as a metal's, since r²SCAN leaves it no gap."]}, "run_times": {"this_property": ["HSE06 single point with band energies, 2 runs (18 atoms, 72 k-points, spin-polarised): 36 s (bands at 4 k-points) and 2.6 min (bands at 7 k-points) on 16 vCPUs (AMD EPYC)."]}}